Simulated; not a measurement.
{"material": "Ag(111) on Al₂SiO₅(101) (andalusite structure)", "family": "metal films on oxides and halides", "design": {"metal": "Ag(111)", "substrate": "Al2SiO5(101)"}, "interface": "Ag(111) on Al₂SiO₅(101) (andalusite structure)", "metal_structure": "fcc", "model": "A clean film on a clean face, at 0 K. It is strained to a common cell with at least six of its atoms to a layer, and never to a smaller one or a multiple of that, even where the two lattices match, so it usually meets the face at many different sites. The work of adhesion is the work to part them, or twice the metal's surface energy if that is less. The contact angle follows from it by the Young–Dupré equation.", "method": "r²SCAN+rVV10 with PAW at 450 eV, in the DFT code. The learned potential PET-MAD searched for the face's reconstruction and the film's placing, and DFT relaxed the lowest that it found, with the ceramic's lower half held and the film's outer layers rigid. There is no dipole correction. Each material's crystal and surface energy, and an insulator's band edges, were calculated once beforehand, and aren't among this design's timed runs.", "check_against_measurements": {"summary": "The work of adhesion was compared with published wetting, mostly read at second hand (Harding 1970, Ogino 1973, Li 1992, Gladkikh 2015, and others). Nearly all is of liquid drops, whose works were divided by 0.78, the median ratio of the liquids' measured tensions to the calculated surface energies. On 46 pairs, changes were 0.73 J/m² off, against 0.84 for predicting none, but changes of substrate alone were no better than predicting none, and Fe, Co and Ni on silica came out about 1 J/m² too low. So the least change is supported only for a change of metal. A single contact angle, fitted to all pairs, does better, at 0.60. Pairs that reacted in the laboratory were left out, though some are allowed here, such as Ti on MgO. The angle was not scored, and the height and the barrier are unchecked. Three pairs that were found later, on Y₂O₃ and BaTiO₃, were missed by 0.4 to 0.6 J/m², and leave those figures nearly as they are. Only 16 of the listed crystals were compared, so the rest are unchecked, as are films of Sb, Bi and compounds.", "properties": {"work of adhesion": {"bar": "missed, with an error in a change of 0.73 J/m² where at most 0.45 was allowed, and 73% of signs right where 80% were needed", "least_change_taken_as_resolved": "0.8 J/m²"}}, "failed": {"a work of adhesion's change between two substrates": "an error in a change of 0.68 J/m², against a bar of 0.45 and 0.60 for predicting no change"}}, "warnings": ["To fit the cell, the film is strained by over 7% in one direction, far more than a thick film would hold. The work to part is that strained film's, while the metal's surface energy, which sets the contact angle and caps the work of adhesion, is the unstrained one."], "work_of_adhesion_J_per_m2": 0.57, "work_to_part_J_per_m2": 0.57, "work_to_part_before_sides_relax_J_per_m2": 0.93, "work_to_part_by_PET_MAD_J_per_m2": 0.28, "given_back_as_sides_relax_J_per_m2": {"film": 0.08, "ceramic": 0.28}, "contact_angle_degrees": 123, "metal_surface_energy_J_per_m2": 1.24, "ceramic_surface_energy_mean_of_both_faces_J_per_m2": 1.45, "first_layer_above_highest_ceramic_atom_angstrom": 2.04, "first_layer_to_nearest_ceramic_atom": {"Ag–O": {"least_angstrom": 2.3, "mean_angstrom": 3.0, "film_atoms": 11, "film_atoms_near_the_least": 5, "near_means_within_angstrom": 0.35}, "Ag–Si": {"least_angstrom": 3.31, "mean_angstrom": 3.97, "film_atoms": 11, "film_atoms_near_the_least": 4, "near_means_within_angstrom": 0.35}, "Ag–Al": {"least_angstrom": 2.82, "mean_angstrom": 3.64, "film_atoms": 11, "film_atoms_near_the_least": 1, "near_means_within_angstrom": 0.35}}, "in_the_top_angstrom_of_a_cell_of_the_bare_face": "4 O, 2 Si and 2 Al", "area_angstrom2": 75.2, "film_principal_strains": [0.0399, -0.0856], "angle_as_laid_between_film_shortest_in_plane_bond_and_face_shortest_repeat_degrees": 16.9, "k_mesh": [3, 3, 1], "electron_barrier_with_HSE06_edges_eV": 2.64, "ceramic_HSE06_gap_on_its_mesh_eV": 6.85, "barrier_range_over_the_middle_atoms_eV": 0.6, "barrier_definition": "The bulk's HSE06 conduction edge, lined up on the electrostatic potential at the slab's middle atoms, less the slab's r²SCAN+rVV10 Fermi level. The range is the span of those atoms' line-ups. That span is between single sites of a thin, relaxed slab, and isn't the mean's error. In 173 test designs the innermost atoms alone moved the mean by at most about 0.25 eV.", "bulk_HSE06_and_r2SCAN_edges_seconds_on_16_CPUs": 148, "crystals": ["Al₂SiO₅ is indexed in Pnnm, with a = 7.768 Å, b = 7.879 Å, c = 5.551 Å, as DFT relaxed it. It started from the Crystallography Open Database's entry 2101671, which PET-MAD relaxed first."], "structure_relaxed_by_PET_MAD": {"cell_angstrom": [[0.0, 7.879, 0.0], [-9.548, 0.0, 0.0], [0.0, 0.0, 29.114]], "elements": ["O", "O", "O", "O", "Si", "Si", "Al", "Al", "Al", "Al", "O", "O", "O", "O", "O", "O", "O", "O", "O", "O", "O", "O", "Al", "Al", "Al", "Al", "Si", "Si", "O", "O", "O", "O", "O", "O", "O", "O", "Si", "Si", "Al", "Al", "Al", "Al", "O", "O", "O", "O", "O", "O", "O", "O", "O", "O", "O", "O", "Al", "Al", "Al", "Al", "Si", "Si", "O", "O", "O", "O", "Ag", "Ag", "Ag", "Ag", "Ag", "Ag", "Ag", "Ag", "Ag", "Ag", "Ag", "Ag", "Ag", "Ag", "Ag", "Ag", "Ag", "Ag", "Ag", "Ag", "Ag", "Ag", "Ag", "Ag", "Ag", "Ag", "Ag", "Ag", "Ag", "Ag", "Ag", "Ag", "Ag", "Ag", "Ag", "Ag", "Ag", "Ag", "Ag", "Ag", "Ag", "Ag", "Ag", "Ag"], "positions_angstrom": [[-2.531, 2.836, 5.5], [-7.305, 1.103, 5.501], [-9.317, 2.972, 5.743], [-4.543, 0.967, 5.743], [-8.151, 2.102, 6.405], [-3.377, 1.837, 6.405], [-6.015, 0.348, 6.413], [-1.241, 3.59, 6.412], [-2.513, 6.768, 7.293], [-7.286, 5.05, 7.292], [-7.08, 3.266, 6.986], [-2.306, 0.673, 6.986], [-6.903, 6.795, 7.153], [-2.129, 5.022, 7.153], [-4.192, 6.745, 7.666], [-8.966, 5.073, 7.666], [-8.707, 1.139, 7.701], [-3.933, 2.8, 7.701], [-6.07, 1.129, 8.038], [-1.296, 2.809, 8.038], [-5.854, 4.717, 8.269], [-1.08, 7.101, 8.269], [-5.653, 2.854, 8.237], [-0.879, 1.085, 8.238], [-7.319, 0.048, 8.715], [-2.545, 3.891, 8.714], [-4.902, 5.906, 8.825], [-0.128, 5.912, 8.825], [-3.765, 5.032, 9.601], [-8.539, 6.787, 9.601], [-5.779, 6.835, 9.797], [-1.005, 4.984, 9.798], [-0.816, 1.054, 10.097], [-5.61, 2.913, 10.101], [-2.845, 2.848, 10.316], [-7.647, 1.111, 10.296], [-1.693, 1.977, 11.104], [-6.511, 1.987, 11.085], [-8.913, 7.883, 11.103], [-4.118, 3.96, 11.109], [-0.97, 5.002, 11.618], [-5.761, 6.813, 11.609], [-0.78, 3.147, 11.755], [-5.548, 0.793, 11.632], [-5.385, 5.057, 11.795], [-0.616, 6.762, 11.792], [-7.488, 6.828, 12.136], [-2.726, 5.042, 12.121], [-2.388, 1.067, 12.269], [-7.162, 2.846, 12.315], [-9.259, 1.059, 12.652], [-4.474, 2.854, 12.662], [-9.054, 4.696, 12.793], [-4.333, 7.173, 12.854], [-8.891, 2.829, 12.863], [-4.111, 1.102, 12.639], [-0.79, 7.644, 13.342], [-5.58, 4.15, 13.332], [-3.33, 5.952, 13.372], [-8.081, 5.89, 13.365], [-6.875, 5.104, 14.096], [-2.128, 6.748, 14.104], [-8.99, 6.846, 14.307], [-4.225, 4.959, 14.268], [-5.211, 7.406, 16.47], [-4.239, 12.358, 16.532], [-3.474, 9.537, 16.344], [-7.817, 8.118, 16.313], [-6.898, 5.131, 16.509], [-6.075, 10.221, 16.372], [-10.393, 8.928, 16.471], [-9.509, 5.913, 16.492], [-8.649, 10.883, 15.755], [-12.107, 6.736, 16.52], [-11.164, 11.616, 16.461], [-5.063, 8.976, 18.864], [-4.182, 6.112, 18.858], [-3.298, 11.105, 18.853], [-7.667, 9.696, 18.752], [-6.805, 6.818, 18.801], [-5.9, 11.816, 18.865], [-10.244, 10.404, 18.911], [-9.394, 7.547, 18.828], [-8.511, 12.508, 18.805], [-11.998, 8.274, 18.861], [-11.116, 5.382, 18.838], [-4.901, 10.559, 21.261], [-4.033, 7.694, 21.261], [-3.165, 4.829, 21.261], [-7.505, 11.276, 21.261], [-6.637, 8.41, 21.261], [-5.769, 5.545, 21.261], [-10.109, 11.992, 21.261], [-9.241, 9.127, 21.261], [-8.373, 6.262, 21.261], [-11.845, 9.843, 21.261], [-10.977, 6.978, 21.261], [-5.48, 7.217, 23.614], [-4.612, 12.231, 23.614], [-3.744, 9.366, 23.614], [-8.084, 7.933, 23.614], [-7.216, 5.068, 23.614], [-6.348, 10.082, 23.614], [-10.688, 8.649, 23.614], [-9.82, 5.784, 23.614], [-8.952, 10.798, 23.614], [-12.424, 6.5, 23.614], [-11.556, 11.514, 23.614]]}, "structure_relaxed_by_DFT": {"cell_angstrom": [[0.0, 7.879, 0.0], [-9.548, 0.0, 0.0], [0.0, 0.0, 29.114]], "elements": ["O", "O", "O", "O", "Si", "Si", "Al", "Al", "Al", "Al", "O", "O", "O", "O", "O", "O", "O", "O", "O", "O", "O", "O", "Al", "Al", "Al", "Al", "Si", "Si", "O", "O", "O", "O", "O", "O", "O", "O", "Si", "Si", "Al", "Al", "Al", "Al", "O", "O", "O", "O", "O", "O", "O", "O", "O", "O", "O", "O", "Al", "Al", "Al", "Al", "Si", "Si", "O", "O", "O", "O", "Ag", "Ag", "Ag", "Ag", "Ag", "Ag", "Ag", "Ag", "Ag", "Ag", "Ag", "Ag", "Ag", "Ag", "Ag", "Ag", "Ag", "Ag", "Ag", "Ag", "Ag", "Ag", "Ag", "Ag", "Ag", "Ag", "Ag", "Ag", "Ag", "Ag", "Ag", "Ag", "Ag", "Ag", "Ag", "Ag", "Ag", "Ag", "Ag", "Ag", "Ag", "Ag", "Ag", "Ag"], "positions_angstrom": [[-2.531, 2.836, 5.5], [-7.305, 1.103, 5.501], [-9.317, 2.972, 5.743], [-4.543, 0.967, 5.743], [-8.151, 2.102, 6.405], [-3.377, 1.837, 6.405], [-6.015, 0.348, 6.413], [-1.241, 3.59, 6.412], [-2.513, 6.768, 7.293], [-7.286, 5.05, 7.292], [-7.08, 3.266, 6.986], [-2.306, 0.673, 6.986], [-6.903, 6.795, 7.153], [-2.129, 5.022, 7.153], [-4.192, 6.745, 7.666], [-8.966, 5.073, 7.666], [-8.707, 1.139, 7.701], [-3.933, 2.8, 7.701], [-6.07, 1.129, 8.038], [-1.296, 2.809, 8.038], [-5.854, 4.717, 8.269], [-1.08, 7.101, 8.269], [-5.653, 2.854, 8.237], [-0.879, 1.085, 8.238], [-7.319, 0.048, 8.715], [-2.545, 3.891, 8.714], [-4.902, 5.906, 8.825], [-0.128, 5.912, 8.825], [-3.765, 5.032, 9.601], [-8.539, 6.787, 9.601], [-5.779, 6.835, 9.797], [-1.005, 4.984, 9.798], [-0.836, 1.053, 10.078], [-5.624, 2.905, 10.078], [-2.852, 2.851, 10.299], [-7.65, 1.106, 10.28], [-1.704, 1.976, 11.098], [-6.518, 1.988, 11.081], [-8.904, 7.877, 11.115], [-4.104, 3.966, 11.126], [-0.964, 5.004, 11.621], [-5.758, 6.812, 11.614], [-0.785, 3.148, 11.736], [-5.563, 0.797, 11.648], [-5.383, 5.061, 11.784], [-0.617, 6.762, 11.784], [-7.493, 6.83, 12.113], [-2.722, 5.03, 12.108], [-2.41, 1.078, 12.262], [-7.182, 2.854, 12.291], [-9.274, 1.06, 12.622], [-4.486, 2.861, 12.636], [-9.061, 4.698, 12.78], [-4.325, 7.164, 12.824], [-8.904, 2.823, 12.859], [-4.128, 1.11, 12.669], [-0.792, 7.65, 13.335], [-5.585, 4.154, 13.324], [-3.326, 5.948, 13.354], [-8.087, 5.893, 13.344], [-6.879, 5.114, 14.073], [-2.126, 6.743, 14.084], [-8.984, 6.855, 14.285], [-4.228, 4.964, 14.249], [-5.177, 7.409, 16.38], [-4.212, 12.359, 16.494], [-3.441, 9.533, 16.242], [-7.782, 8.118, 16.275], [-6.872, 5.133, 16.467], [-6.039, 10.223, 16.299], [-10.364, 8.924, 16.424], [-9.48, 5.906, 16.445], [-8.618, 10.876, 15.659], [-12.077, 6.731, 16.475], [-11.135, 11.616, 16.382], [-5.055, 8.977, 18.767], [-4.181, 6.122, 18.776], [-3.287, 11.093, 18.765], [-7.659, 9.692, 18.681], [-6.798, 6.828, 18.724], [-5.892, 11.809, 18.782], [-10.234, 10.408, 18.822], [-9.392, 7.548, 18.747], [-8.503, 12.516, 18.743], [-11.993, 8.285, 18.771], [-11.116, 5.373, 18.755], [-4.924, 10.554, 21.139], [-4.056, 7.689, 21.139], [-3.188, 4.824, 21.139], [-7.528, 11.27, 21.139], [-6.66, 8.405, 21.139], [-5.792, 5.54, 21.139], [-10.132, 11.987, 21.139], [-9.264, 9.122, 21.139], [-8.396, 6.256, 21.139], [-11.868, 9.838, 21.139], [-11.0, 6.973, 21.139], [-5.503, 7.212, 23.492], [-4.635, 12.226, 23.492], [-3.767, 9.36, 23.492], [-8.107, 7.928, 23.492], [-7.239, 5.063, 23.492], [-6.371, 10.077, 23.492], [-10.711, 8.644, 23.492], [-9.843, 5.779, 23.492], [-8.975, 10.793, 23.492], [-12.446, 6.495, 23.492], [-11.578, 11.509, 23.492]]}, "run_times": ["search of a film's placings with PET-MAD (108 atoms): 88 s on 16 vCPUs (AMD EPYC).", "r²SCAN+rVV10 relaxation of a slab, 5 runs (44 to 108 atoms): 68 to 349 s each on 16 vCPUs (AMD EPYC).", "r²SCAN+rVV10 levels of a slab (108 atoms): 58 s on 16 vCPUs (AMD EPYC)."]}